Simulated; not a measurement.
{"formula": "SrAgMnTe3", "space_group": "P2_1/m", "property": "magnetic ground state among collinear orders", "method": {"name": "r²SCAN+rVV10", "program": "dft", "known_error": "On metals of V to Ni other than oxides and halides in our tests, it told rightly whether a magnet has a net moment or is an antiferromagnet in 82 of 96, made strong magnets' net moments 14% too large on average, and gave moments to 13 of 22 that have no magnetic order. Its competing phases and elements may have used any of our builds. Put on one zero, their energies agreed within 0.13 meV per atom in nine of ten, but about one magnetic run in fifty ended in another state."}, "notes": ["The moments are spins alone, and a site's is that within a sphere whose radius is about 0.4 of its atom's shortest bond.", "A label such as Te1 counts that element's sites, in the structure's order.", "The values with spin–orbit coupling rest on a further run, with no atom moved and the spins started along c. All the others leave it out.", "The polarisation is averaged over about 0.1 eV.", "Moments that are too large can reverse the polarisation's sign, as they do in iron.", "In our tests, without rVV10, r²SCAN made most magnetic metals' net moments too large, a few by over half. A weak moment can be several times too large, and even a large one may not be real."], "caution": "Some of these results are doubtful; see the notes after them.", "structure": {"cell": {"a": 8.185, "b": 4.324, "c": 9.764, "beta": 105.71}, "sites": [["Ag", "2e", 0.0782, 0.25, 0.0897], ["Sr", "2e", 0.2121, 0.25, 0.7675], ["Mn", "2e", 0.6787, 0.25, 0.6591], ["Te", "2e", 0.1037, 0.25, 0.3819], ["Te", "2e", 0.5613, 0.25, 0.3631], ["Te", "2e", 0.7137, 0.25, 0.9557]], "relaxed_in": "r²SCAN+rVV10", "starting_structure": "a calculated one from the Open Quantum Materials Database"}, "values": {"magnetic_order": "ferromagnetic", "kind_of_order_is_decided_in_this_method": true, "net_moment_μB_per_formula_unit": 4.01, "magnetisation_T": 0.28, "site_moments_μB": {"Mn": 4.19, "Te1": -0.09, "Te2": -0.13, "Te3": -0.04}, "spin_polarisation_at_fermi_level_percent": 92, "with_spin_orbit": {"sizes_of_spin_moments_μB": {"Mn": 4.2}, "net_spin_moment_μB_per_formula_unit": 4.1}, "without_it_on_the_same_k_points": {"sizes_of_spin_moments_μB": {"Mn": 4.19}, "net_spin_moment_μB_per_formula_unit": 4.02}, "list_of_orders": [{"order": "parallel spins", "energy_meV_per_magnetic_atom": 0}, {"order": "spins opposed in none of the Mn–Mn pairs at 4.24 Å, none at 7.13 Å and all at 7.60 Å", "energy_meV_per_magnetic_atom": 18.1}, {"order": "spins opposed in none of the Mn–Mn pairs at 4.24 Å, half at 7.13 Å and none at 7.60 Å", "energy_meV_per_magnetic_atom": 19.7}, {"order": "spins opposed in none of the Mn–Mn pairs at 4.24 Å, all at 7.13 Å and none at 7.60 Å", "energy_meV_per_magnetic_atom": 31}, {"order": "spins opposed in all of the Mn–Mn pairs at 4.24 Å, none at 7.13 Å and none at 7.60 Å", "energy_meV_per_magnetic_atom": 62}]}, "ground_state": {"method": "r²SCAN+rVV10", "program": "dft", "energy_above_hull_meV_per_atom": 76}, "notes_on_the_results": {"notes": ["By their coarse meshes of k-points, the list's energies can be several meV off.", "This is the lowest state found from ten collinear starts. The list's distances and energies, per Mn, are from rougher runs with fewer k-points, on the structure relaxed from parallel spins. With the two compared states relaxed and with the full k-points, the best other state lies 13.9 meV per Mn higher. The list leaves out further states, from +33 up.", "It isn't a half-metal: the minority spin has a gap of 0.84 eV, but the Fermi level lies 0.10 eV below it."]}}